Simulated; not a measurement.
{"formula": "Cu3Sn", "space_group": "Pmmn", "property": "surface energy and work function", "of": {"face": "(0 1 0)", "terminations": ["CuSn, with 2 Cu at 1.37 Å beneath it as cut", "2 Cu, with CuSn at 1.37 Å beneath it as cut"]}, "method": {"name": "r²SCAN on a slab", "program": "dft", "known_error": "In our r²SCAN tests, work functions were 0.2 eV too low on average and up to 0.7 (37 faces of 16 crystals), and five elements' mean surface energies within 21% of measurement; compounds' are untested."}, "notes": ["The surface stress is rough: in our test on one face of a metal, it went from 0.8 to 1.9 N/m with the mesh and the thickness.", "The cut breaks 29.2 Cu–Cu (2.58 to 2.96 Å) and 29.2 Cu–Sn (2.70 to 2.76 Å) bonds per nm², for the two new faces together.", "The slab's two sides differ, so its energy and stress are their means, and any pair of numbers is in the order of the terminations.", "The slab is bare and stoichiometric. A learned potential (PET-OMat) chose its cut and starting positions, from which r²SCAN relaxed it, with its middle held. A reconstruction may have been missed, and no other thickness was tried.", "The values leave out spin–orbit coupling.", "The remaining notes are on the crystal's structure and ground state.", "r²SCAN puts grey tin, the reference for Sn, about 0.1 eV per atom too far below white tin, the metal (against the real difference in Mehl et al., arXiv:2010.07168). So a metal's formation energy can be about 0.1 eV too high for each Sn atom, as our fit to measured intermetallics also finds, with a wide scatter. That changes its energy above the hull only where elemental Sn is a competing phase."], "caution": "The crystal's structure or ground state is in some doubt; see the notes after the results.", "values": {"mean_surface_energy_J_per_m2": 1.15, "work_function_eV": [4.34, 4.51], "mean_tensile_surface_stress_averaged_over_directions_N_per_m": 0.7, "outer_atoms_move_out_from_slab_middle_A": [{"Cu": -0.19, "Sn": 0.08}, {"Cu": -0.27}]}, "structure": {"origin_choice": 2, "cell": {"a": 4.288, "b": 5.46, "c": 4.792}, "sites": [["Cu", "2a", 0.25, 0.25, 0.201], ["Cu", "4e", 0.25, 0.503, 0.6553], ["Sn", "2b", 0.25, 0.75, 0.1578]], "relaxed_in": "r²SCAN", "starting_structure": "a calculated one from the Materials Project", "slab": {"atoms": 24, "thickness_A": 16.4, "surface_cell": {"a": 4.29, "b": 4.79, "gamma": 90.0}}}, "ground_state": {"method": "r²SCAN", "program": "dft", "energy_above_hull_meV_per_atom": 32, "magnetic_order": "none"}, "notes_on_the_results": {"notes": ["Another cut of this face gives 1.09 J/m².", "Another cut of this face gives 1.13 J/m².", "The remaining notes are on the crystal's structure and ground state.", "Another structure of this formula, one from the Materials Project in space group P6_3/mmc, lies 5 meV per atom below the crystal."]}, "run_times": {"this_property": ["The learned potential PET-OMat, first guess at the structure, which DFT may not use (8 atoms): 9 s on 4 vCPUs (Intel Xeon).", "The learned potential PET-OMat, screening and relaxations of candidate slabs, 3 runs (at most 112 atoms): from 25 s (1 face) to 2.4 min (12 faces) on 16 vCPUs (AMD EPYC), summing to 3.7 min.", "r²SCAN relaxation in a fixed cell (24 atoms, 63 k-points, cell with vacuum, 4 steps): 1.7 min on 4 vCPUs (AMD EPYC).", "r²SCAN relaxation in a fixed cell, 4 runs (cell with vacuum): from 20 s (24 atoms, 56 k-points, 4 steps) to 2.1 min (48 atoms, 36 k-points, 5 steps) on 16 vCPUs (AMD EPYC), summing to 4.7 min.", "r²SCAN single point, 3 runs: from 26 s (8 atoms, 1,920 k-points) to 2.0 min (24 atoms, 130 k-points, cell with vacuum) on 4 vCPUs (Intel Xeon 6975P-C), summing to 2.9 min.", "r²SCAN single point, 6 runs: from 14 s (8 atoms, 1,872 k-points) to 2.4 min (48 atoms, 78 k-points, cell with vacuum) on 16 vCPUs (AMD EPYC), summing to 6.5 min.", "Together these used 4.3 vCPU-hours.", "These runs were for 5 cuts of its faces together."]}}